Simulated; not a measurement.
{"formula": "Mg6GaAl", "space_group": "Amm2", "property": "relaxed structure and formation energy", "method": {"name": "r²SCAN", "program": "dft", "known_error": "On alloys and other crystals with few anions or none in our tests, it missed measured formation enthalpies by 0.05 eV per atom and volumes by 1.5% on average. Its competing phases and elements may have used any of our builds. Put on one zero, their energies agreed within 0.13 meV per atom in nine of ten, but about one magnetic run in fifty ended in another state."}, "notes": ["A learned potential took the relaxation's first steps, and DFT finished it. No distortion of lower symmetry was looked for, except any that an order of spins or orbitals brings, so the crystal may be unstable against one.", "The hull is built from a list of measured and predicted phases of these elements, in the same method. Most of those were relaxed by a learned potential and then loosely by DFT, which in a few left the potential's cell as it was.", "The states at the Fermi level are averaged over about 0.1 eV.", "A label such as Mg1 counts that element's sites, in the structure's order.", "The formation energy is relative to hcp Mg, α-Ga and fcc Al."], "values": {"formation_energy_eV_per_atom": -0.002, "energy_above_hull_meV_per_atom": 66, "cohesive_energy_eV_per_atom": 2.09, "band_gap_eV": 0.0, "states_at_fermi_level_per_eV_per_atom": 0.41, "unenhanced_sommerfeld_coefficient_mJ_per_K2_per_mol_of_atoms": 0.97, "density_g_per_cm3": 2.44, "volume_Å3_per_atom": 20.59, "magnetic_order": "none", "dimensions_of_bonding": 3, "is_polar": true, "nearest_neighbours_Å": {"Mg–Mg": 3.01, "Mg–Ga": 3.04, "Mg–Al": 3.05}, "neighbours": {"Mg1": "10 Mg at 3.06 to 3.10 Å and 2 Ga at 3.06 Å [anticuboctahedron]", "Mg2": "10 Mg at 3.06 to 3.10 Å and 2 Al at 3.06 Å [anticuboctahedron]", "Mg3": "8 Mg at 3.01 to 3.14 Å, 2 Ga at 3.04 and 3.10 Å and 2 Al at 3.05 Å [anticuboctahedron]", "Mg4": "8 Mg at 3.01 to 3.14 Å, 2 Al at 3.05 and 3.09 Å and 2 Ga at 3.05 Å [anticuboctahedron]", "Ga": "10 Mg at 3.04 to 3.10 Å and 2 Al at 3.12 Å [anticuboctahedron]", "Al": "10 Mg (6 at 3.05, 2 at 3.06 and 2 at 3.09 Å) and 2 Ga at 3.12 Å [anticuboctahedron]"}, "lowest_mixture_of_other_formulas": [{"formula": "Mg5Ga2", "space_group": "Ibam", "share_of_atoms": 0.438, "formation_energy_eV_per_atom": -0.142, "structure_is_from": "the Materials Project"}, {"formula": "Mg3Al2", "space_group": "P4_132", "share_of_atoms": 0.312, "formation_energy_eV_per_atom": -0.018, "structure_is_from": "OQMD"}, {"formula": "Mg", "share_of_atoms": 0.25}], "energy_above_that_mixture_meV_per_atom": 66}, "structure": {"cell": {"a": 5.052, "b": 6.123, "c": 10.651}, "sites": [["Mg", "2a", 0, 0, 0], ["Mg", "2b", 0.5, 0, 0.1684], ["Mg", "4d", 0, 0.2462, 0.7471], ["Mg", "4e", 0.5, 0.2455, 0.4214], ["Ga", "2a", 0, 0, 0.4993], ["Al", "2b", 0.5, 0, 0.6704]], "relaxed_in": "r²SCAN", "before_relaxation": {"source": "a calculated one from the Alexandria database", "space_group": "Amm2", "cell": {"a": 4.985, "b": 6.236, "c": 10.799}, "sites": [["Mg", "2a", 0, 0, 0], ["Mg", "2b", 0.5, 0, 0.1689], ["Mg", "4d", 0, 0.2452, 0.7472], ["Mg", "4e", 0.5, 0.2454, 0.4215], ["Ga", "2a", 0, 0, 0.4978], ["Al", "2b", 0.5, 0, 0.6728]]}}, "notes_on_the_results": {"notes": ["Another structure of this formula, one from Alexandria in space group P4/mmm, lies 33 meV per atom below the crystal. That structure has a formation energy of −0.035 eV per atom and 20.4 Å³ per atom, and is listed with 8 atoms in its primitive cell. On its own mesh of k-points, that structure's gap is zero in r²SCAN.", "No moments survive from a start with parallel spins."]}, "run_times": {"relaxation_and_ground_state": ["The learned potential PET-MAD, first guess at the structure, which DFT may not use (8 atoms): 11 s on 4 vCPUs (AMD EPYC).", "r²SCAN single point, 4 runs (8 atoms): from 8 s (75 k-points, spin-polarised) to 49 s (576 k-points) on 4 vCPUs, summing to 87 s.", "r²SCAN relaxation, 2 runs (8 atoms): 11 s (252 k-points, 5 steps) and 14 s (576 k-points, 4 steps) on 16 vCPUs (Intel Xeon).", "r²SCAN single point with band energies (8 atoms, 256 k-points, bands at 218 k-points): 15 s on 16 vCPUs (Intel Xeon).", "Together these used 17 vCPU-minutes."]}}